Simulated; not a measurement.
{"formula": "TiV2Cr", "space_group": "P4/mmm", "property": "orbital make-up of the electronic states", "method": {"name": "r²SCAN, with Löwdin's projections of the states", "program": "our DFT code", "known_error": "In our tests on 61 crystals, our DFT code and VASP agreed within 0.05 eV on a centre and 1 point on a share nine times in ten, but another choice of orbitals often changes a share by 10 to 60% of itself, and typically moves a centre by 0.1 eV, or by 0.3 for an early metal's d and 0.7 for a metal's p."}, "notes": ["Our DFT code projects the states on free atoms' orbitals, made orthogonal by Löwdin's method, and our own script averages over energy, so counts and shares are approximate.", "A shell's centre is the mean energy of the middle 80% of its filled states, over all its element's atoms, and its marks are the means around their 10% and 90% points. Its count includes its share of the bonds, so a formally empty shell has one too.", "Energies are from the Fermi level, and states are counted down to −17 eV. A shell may have gaps between its marks, so its centre is a mean and needn't be a level. Weight in a distant band can pull a mark far out, and the centre too.", "Densities of states are of both spins, and are converged to about 5%, except beside narrow peaks and in dips. Those at the Fermi level are averaged over about 0.1 eV, so beside a steep edge they take in its tail.", "The rest of the states lies in shells that aren't named, such as most elements' outer s, or in no orbital, as between the atoms. Most metals' empty p shells aren't projected on, so their neighbours' counts and shares take in part of that weight.", "The remaining notes are on the crystal's structure and ground state.", "r²SCAN puts the magnetic metals Cr, Fe and Co too low in energy beside many of their compounds, so one that has been made can seem unstable, most of all where that element is among its competing phases.", "r²SCAN can give a metal moments that are too large, or that the real one lacks, and can choose the wrong order."], "values": {"filled_shells": {"Ti 3d": {"electrons_per_atom": 3.0, "centre_eV": -1.27, "lower_mark_eV": -2.8, "upper_mark_eV": -0.2}, "V 3d": {"electrons_per_atom": 3.9, "centre_eV": -1.42, "lower_mark_eV": -2.9, "upper_mark_eV": -0.3}, "Cr 3d": {"electrons_per_atom": 5.2, "centre_eV": -1.66, "lower_mark_eV": -2.9, "upper_mark_eV": -0.5}}, "states_at_the_fermi_level_per_eV_per_atom": 1.18, "mean_states_per_eV_per_atom_in_ranges_from_the_fermi_level": {"−1.5 to 0 eV": 1.61, "−0.3 to 0 eV": 1.4, "0 to 0.3 eV": 0.93, "0 to 1.5 eV": 0.72}, "shares_at_the_fermi_level_percent": {"V 3d": 49, "Ti 3d": 25, "Cr 3d": 13, "the rest": 14}, "states_at_the_fermi_level_per_eV_per_atom_of_its_element": {"Ti 3d": 1.16, "V 3d": 1.16, "Cr 3d": 0.59}}, "structure": {"cell": {"a": 3.021, "c": 6.238}, "sites": [["Ti", "1a", 0, 0, 0], ["V", "2h", 0.5, 0.5, 0.2733], ["Cr", "1b", 0, 0, 0.5]], "relaxed_in": "r²SCAN", "starting_structure": "a calculated one from the Alexandria database"}, "ground_state": {"method": "r²SCAN", "program": "our DFT code", "energy_above_hull_meV_per_atom": 82, "magnetic_order": "ferrimagnetic"}, "notes_on_the_results": {"notes": ["Within 1.5 eV of the Fermi level the density of states, per eV and atom and averaged over about 0.1 eV, is highest (1.97) at −1.30 eV. It stays above half of that from −1.73 to +0.13 eV, which reaches beyond those 1.5 eV. Within 1.5 eV of the Fermi level it is lowest (0.45) at +1.00 eV."]}, "run_times": {"this_property": ["Our DFT code, r²SCAN single point with density of states (4 atoms, 864 k-points, 5,324-point k-mesh for the density of states, spin-polarised): 77 s on 4 vCPUs (Intel Xeon)."]}}